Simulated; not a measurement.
{"formula": "BaMg9Ga3", "space_group": "C2/m", "property": "relaxed structure and formation energy", "method": {"name": "r²SCAN", "program": "dft", "known_error": "On alloys and other crystals with few anions or none in our tests, it missed measured formation enthalpies by 0.05 eV per atom and volumes by 1.5% on average. Its competing phases and elements may have used any of our builds. Put on one zero, their energies agreed within 0.13 meV per atom in nine of ten, but about one magnetic run in fifty ended in another state."}, "notes": ["A learned potential took the relaxation's first steps, and DFT finished it. No distortion of lower symmetry was looked for, except any that an order of spins or orbitals brings, so the crystal may be unstable against one.", "The hull is built from a list of measured and predicted phases of these elements, in the same method. Most of those were relaxed by a learned potential and then loosely by DFT, which in a few left the potential's cell as it was.", "The states at the Fermi level are averaged over about 0.1 eV.", "A label such as Mg1 counts that element's sites, in the structure's order.", "The formation energy is relative to bcc Ba, hcp Mg and α-Ga.", "Our list of phases has no other structure of this formula, so none was compared."], "structure": {"cell": {"a": 5.779, "b": 14.279, "c": 7.676, "beta": 112.03}, "sites": [["Ba", "2a", 0, 0, 0], ["Mg", "2c", 0, 0, 0.5], ["Mg", "8j", 0.1028, 0.3867, 0.2165], ["Mg", "8j", 0.1737, 0.179, 0.3486], ["Ga", "2d", 0, 0.5, 0.5], ["Ga", "4e", 0.25, 0.25, 0]], "relaxed_in": "r²SCAN", "before_relaxation": {"source": "a calculated one from the Alexandria database", "space_group": "C2/m", "cell": {"a": 5.787, "b": 14.452, "c": 7.679, "beta": 111.18}, "sites": [["Ba", "2a", 0, 0, 0], ["Mg", "2c", 0, 0, 0.5], ["Mg", "8j", 0.1035, 0.3878, 0.2185], ["Mg", "8j", 0.1726, 0.1783, 0.3519], ["Ga", "2d", 0, 0.5, 0.5], ["Ga", "4e", 0.25, 0.25, 0]]}}, "values": {"formation_energy_eV_per_atom": -0.155, "energy_above_hull_meV_per_atom": 44, "cohesive_energy_eV_per_atom": 2.15, "band_gap_eV": 0.0, "states_at_fermi_level_per_eV_per_atom": 0.35, "unenhanced_sommerfeld_coefficient_mJ_per_K2_per_mol_of_atoms": 0.82, "density_g_per_cm3": 3.2, "volume_Å3_per_atom": 22.58, "magnetic_order": "none", "dimensions_of_bonding": 3, "is_polar": false, "nearest_neighbours_Å": {"Mg–Ga": 2.86, "Mg–Mg": 2.96, "Ba–Mg": 3.56}, "neighbours": {"Ba": "14 Mg at 3.56 to 3.84 Å and 6 Ga (2 at 3.84 and 4 at 3.85 Å)", "Mg1": "2 Ga at 2.89 Å, 8 Mg (4 at 2.98 and 4 at 3.13 Å) and 2 Ba at 3.84 Å [icosahedron]", "Mg2": "3 Ga (1 at 2.86, 1 at 2.89 and 1 at 2.95 Å), 7 Mg at 2.98 to 3.23 Å and 2 Ba at 3.63 and 3.68 Å [distorted icosahedron]", "Mg3": "10 Mg at 2.96 to 3.61 Å, 3 Ga (2 at 3.04 and 1 at 3.13 Å) and 1 Ba at 3.56 Å", "Ga1": "10 Mg (2 at 2.89, 4 at 2.95 and 4 at 3.13 Å) and 2 Ba at 3.84 Å [icosahedron]", "Ga2": "8 Mg (2 at 2.86, 2 at 2.89 and 4 at 3.04 Å), 2 Ga at 2.89 Å and 2 Ba at 3.85 Å [icosahedron]"}, "lowest_mixture_of_other_formulas": [{"formula": "BaMg5Ga2", "space_group": "Immm", "share_of_atoms": 0.615, "formation_energy_eV_per_atom": -0.261, "structure_is_from": "OQMD"}, {"formula": "Mg5Ga2", "space_group": "Ibam", "share_of_atoms": 0.269, "formation_energy_eV_per_atom": -0.142, "structure_is_from": "the Materials Project"}, {"formula": "Mg", "share_of_atoms": 0.115}], "energy_above_that_mixture_meV_per_atom": 44}, "notes_on_the_results": {"notes": ["The relaxed crystal is itself among the listed phases, one from Alexandria.", "No moments survive from a start with parallel spins."]}, "run_times": {"relaxation_and_ground_state": ["The learned potential PET-MAD, first guess at the structure, which DFT may not use (13 atoms): 12 s on 4 vCPUs (Intel Xeon).", "r²SCAN single point, 2 runs (13 atoms): 14 s (144 k-points, light settings) and 19 s (36 k-points, spin-polarised) on 4 vCPUs (AMD EPYC).", "r²SCAN single point, 2 runs (13 atoms): 12 s (144 k-points, spin-polarised, light settings) and 16 s (375 k-points) on 16 vCPUs (AMD EPYC).", "r²SCAN relaxation (13 atoms, 160 k-points, 5 steps): 17 s on 16 vCPUs (AMD EPYC).", "r²SCAN single point with band energies (13 atoms, 192 k-points, bands at 243 k-points): 17 s on 16 vCPUs (AMD EPYC).", "Together these used 20 vCPU-minutes."]}}